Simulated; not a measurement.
{"formula": "MgBe2As2", "space_group": "P-3m1", "property": "Seebeck coefficient against doping and temperature", "of": {"carriers": "holes"}, "method": {"name": "Boltzmann equation at a constant relaxation time, on HSE06's bands with spin–orbit coupling, as our own script fitted them to its levels and r²SCAN's", "program": "The DFT code and BoltzTraP2 26.3.1", "known_error": "In our tests on 16 doped crystals with gaps under 1 eV in r²SCAN, it missed 66 measured coefficients by 20 μV/K in the median, and nine in ten by under 70."}, "notes": ["BoltzTraP2 interpolated the bands from 153 k-points that symmetry leaves distinct, and misses further points near the edges by about 1 meV.", "Each mass is that of one parabolic band with as many holes and the same conductivity or Seebeck coefficient. Those are of the holes alone, and count the undoped crystal's own among them.", "The values without an axis are for grains of all orientations side by side.", "While one sign of carrier conducts, the coefficient depends on how the relaxation time changes with energy, and not on its length. The second set of values has scattering in proportion to the density of states, which in doped crystals missed measurements by more, nearly always falling short, and sometimes had the wrong sign.", "Doping only moves the Fermi level in the static crystal's bands, which is crude at 10²¹ per cm³. Phonon drag and polarons are left out, and whether the crystal can be so doped or so heated isn't calculated."], "caution": "Some of these results are doubtful; see the notes after them.", "values": {"net_doping_per_cm3": [1e+18, 1e+19, 1e+20, 1e+21], "seebeck_coefficient_microvolt_per_K": {"300 K": [378, 195, 83, 31], "600 K": [504, 312, 158, 62], "900 K": [477, 391, 217, 92]}, "seebeck_coefficient_with_scattering_by_density_of_states_microvolt_per_K": {"300 K": [308, 128, 31, 15], "600 K": [414, 223, 79, 30], "900 K": [356, 290, 127, 47]}, "seebeck_coefficient_by_axis_microvolt_per_K": {"a": {"300 K": [374, 191, 80, 31], "600 K": [500, 308, 157, 62], "900 K": [507, 389, 216, 90]}, "c": {"300 K": [407, 223, 95, 29], "600 K": [528, 335, 165, 65], "900 K": [342, 399, 219, 101]}}, "conductivity_over_relaxation_time_1e18_per_ohm_m_s": {"300 K": [0.068, 0.64, 4.8, 43], "600 K": [0.055, 0.53, 4.7, 43], "900 K": [0.056, 0.49, 4.6, 43]}, "conductivity_over_relaxation_time_by_axis_1e18_per_ohm_m_s": {"a": {"300 K": [0.09, 0.83, 5.9, 55], "600 K": [0.07, 0.68, 5.8, 54], "900 K": [0.068, 0.61, 5.8, 54]}, "c": {"300 K": [0.025, 0.24, 2.5, 20], "600 K": [0.025, 0.25, 2.5, 21], "900 K": [0.031, 0.24, 2.4, 22]}}, "undoped_seebeck_coefficient_microvolt_per_K": {"600 K": -234, "900 K": -188}, "undoped_seebeck_coefficient_with_scattering_by_density_of_states_microvolt_per_K": {"600 K": -266, "900 K": -272}, "undoped_seebeck_coefficient_by_axis_microvolt_per_K": {"a": {"600 K": -53, "900 K": -59}, "c": {"600 K": -599, "900 K": -437}}, "undoped_conductivity_over_relaxation_time_1e18_per_ohm_m_s": {"600 K": 0.0011, "900 K": 0.031}, "undoped_conductivity_over_relaxation_time_by_axis_1e18_per_ohm_m_s": {"a": {"600 K": 0.0011, "900 K": 0.031}, "c": {"600 K": 0.0011, "900 K": 0.032}}, "undoped_carriers_of_each_sign_per_cm3": {"600 K": 7200000000000000.0, "900 K": 2.2e+17}, "fermi_level_below_the_valence_band_top_eV": {"300 K": [-0.05, 0.02, 0.14, 0.45], "600 K": [-0.17, -0.04, 0.12, 0.45], "900 K": [-0.31, -0.13, 0.08, 0.43]}, "conductivity_mass_in_electron_masses": {"300 K": [0.41, 0.44, 0.59, 0.65], "600 K": [0.52, 0.53, 0.6, 0.65], "900 K": [0.57, 0.58, 0.61, 0.66]}, "seebeck_mass_in_electron_masses": {"300 K": [0.41, 0.43, 0.62, 1.0], "600 K": [0.54, 0.56, 0.71, 1.1], "900 K": [0.69, 0.7, 0.8, 1.1]}, "highest_power_factor_over_relaxation_time_1e10_W_per_m_K2_s": {"300 K": 4.6, "600 K": 17, "900 K": 36}, "doping_at_that_power_factor_per_cm3": {"300 K": 5e+20, "600 K": 7e+20, "900 K": 1e+21}, "seebeck_coefficient_at_that_power_factor_microvolt_per_K": {"300 K": 45, "600 K": 75, "900 K": 92}, "with_a_coefficient_of_at_least_100_microvolt_per_K": {"highest_power_factor_over_relaxation_time_1e10_W_per_m_K2_s": {"300 K": 2.9, "600 K": 16, "900 K": 35}, "doping_at_that_power_factor_per_cm3": {"300 K": 5e+19, "600 K": 4e+20, "900 K": 8e+20}, "seebeck_coefficient_at_that_power_factor_microvolt_per_K": {"300 K": 101, "600 K": 101, "900 K": 101}}, "gap_of_these_bands_eV": 0.84}, "structure": {"cell": {"a": 3.779, "c": 6.416}, "sites": [["Mg", "1a", 0, 0, 0], ["Be", "2d", "1/3", "2/3", 0.375], ["As", "2d", "1/3", "2/3", 0.7362]], "relaxed_in": "r²SCAN", "starting_structure": "a calculated one from the Materials Project"}, "ground_state": {"method": "r²SCAN", "program": "dft", "energy_above_hull_meV_per_atom": 0, "magnetic_order": "none"}, "notes_on_the_results": {"notes": ["The bands are r²SCAN's, corrected by a fit to HSE06's own levels at 61 k-points. Near the edges the fit misses a point that is left out of it by about 2 meV, on average.", "The bands have a gap of 0.84 eV, against a gap of 0.75 eV in r²SCAN with spin–orbit coupling.", "Within 0.3 eV of their top, the valence bands have maxima at Γ (one valley) and at Γ (one valley, 0.17 eV lower).", "The undoped crystal's own electrons and holes change the coefficient by 10 μV/K or more up to 10¹⁸ per cm³ at 900 K, and the second set's often at heavier doping and lower temperature too. Those values hang on the gap, and on giving electrons and holes the same relaxation time.", "The undoped values hang on the gap, and the coefficient above all on the assumption that electrons and holes have the same relaxation time. At 600 K they hold only for a perfect crystal, since a real one's defects can outnumber so few carriers. At 300 K the gap is too wide for the sums to give them.", "The highest power factor is sought among the dopings of 10¹⁷ to 10²¹ per cm³ that give the coefficient the carriers' own sign, and leave the Fermi level within 0.5 eV of the gap. At 900 K it is still rising at one of those limits. At 300, 600 and 900 K its coefficient is under 100 μV/K in size, so the carriers' own conduction of heat would leave a poor thermoelectric.", "The remaining notes are on the crystal's structure and ground state.", "At its size, the gap in r²SCAN is typically 20 to 40% too narrow, by our tests, and can be under half the real one."]}, "run_times": {"this_property": ["r²SCAN+SOC single point with band energies, 2 runs (5 atoms, 288 k-points): 7 s (bands at 85 k-points) and 9 s (bands at 69 k-points) on 16 vCPUs (AMD EPYC).", "r²SCAN+SOC single point with band energies, 2 runs (5 atoms, 288 k-points): 11 s (bands at 44 k-points) and 11 s (bands at 24 k-points) on 4 vCPUs (AMD EPYC).", "Gaussian-process model of a hybrid's correction to the bands, 3 runs: 1 s each on 4 vCPUs, summing to 3 s.", "HSE06+SOC single point with band energies, 2 runs (5 atoms, 144 k-points, light settings): 46 s (bands at 21 k-points) and 53 s (bands at 16 k-points) on 16 vCPUs (AMD EPYC).", "BoltzTraP2, band interpolation and Boltzmann transport (5 atoms, 5 bands, 153 irreducible k-points): 6 s on 4 vCPUs (Intel Xeon).", "BoltzTraP2, band interpolation and search for valleys (5 atoms, 5 bands, 153 irreducible k-points): 3 s on 4 vCPUs (Intel Xeon).", "Together these used 33 vCPU-minutes."]}}